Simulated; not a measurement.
{"formula": "InTe", "space_group": "R3m", "property": "band gap", "method": {"name": "HSE06, without phonons or spin–orbit coupling, but for the values that name the coupling", "program": "dft", "known_error": "In our tests on 150 semiconductors to which it gave 1 to 4 eV, HSE06 missed the measured gap by 0.3 eV on average, and was up to about 1 eV too narrow in ionic ones."}, "notes": ["The change that spin–orbit coupling makes to the gap is from HSE06 made self-consistent with it.", "In our tests on 16 gaps under 4 eV, HSE06 with the coupling was 0.2 eV narrower than measured on average, and it can be 1 eV narrower in an ionic crystal.", "Coordinates of k are in the reciprocal axes of the conventional cell."], "structure": {"cell": {"a": 4.312, "c": 26.659}, "sites": [["In", "3a", 0, 0, 0], ["In", "3a", 0, 0, 0.1042], ["Te", "3a", 0, 0, 0.2816], ["Te", "3a", 0, 0, 0.4894]], "relaxed_in": "r²SCAN+rVV10", "starting_structure": "a calculated one from the Open Quantum Materials Database"}, "values": {"band_gap_eV": 1.02, "gap_type": "direct", "valence_top_at": "zone-boundary point k = (0, 0, 1.5)", "conduction_bottom_at": "zone-boundary point k = (0, 0, 1.5)", "least_direct_gap_eV": 1.02, "band_gap_with_spin_orbit_eV": 0.91, "least_direct_gap_with_spin_orbit_eV": 0.91}, "measured": ["Measured on InTe (tetragonal TlSe-type, I4/mcm): band gap 0.4 eV (77 K, scanning tunnelling spectroscopy).", "Measured on InTe (I4/mcm): band gap 0.22 eV (polycrystal, optical absorption)."], "ground_state": {"method": "r²SCAN+rVV10", "program": "dft", "energy_above_hull_meV_per_atom": 0, "band_gap_eV": 0.72, "band_gap_with_spin_orbit_eV": 0.62, "magnetic_order": "none"}, "run_times": {"this_property": ["HSE06 single point with band energies (4 atoms, 100 k-points, bands at 2 k-points): 18 s on 16 vCPUs (AMD EPYC).", "HSE06 single point (4 atoms, 32 k-points): 7 s on 16 vCPUs (AMD EPYC).", "HSE06+SOC single point (4 atoms, 32 k-points): 32 s on 16 vCPUs (AMD EPYC).", "Together these used 15 vCPU-minutes."]}}